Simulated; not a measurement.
{"formula": "Sc2PuCl6", "space_group": "C2/m", "property": "refractive index and optical absorption", "method": {"name": "r²SCAN+rVV10 by independent particles, moved to HSE06's gap, without excitons, local fields, phonons or spin–orbit coupling", "program": "dft", "known_error": "We have no test on magnets, and in our tests on 54 other crystals with direct gaps over 1.2 eV, it missed the refractive index measured below the gap by 3% on average."}, "notes": ["In a magnet one shift for all transitions is crude, and those within an ion's own shell, which colour many such crystals, are missing. Local fields would lower the index and the absorption most for light polarised perpendicular to its layers. In our tests on four layered semiconductors, that index less the one within the layers was 0.2 to 0.6 too high, so a large birefringence may be half the real one, and a small one many times too small or of the wrong sign. With Pu, spin–orbit coupling could lower the edge by anything from almost nothing to about 1.2 eV, and no value from this spectrum is corrected for that. If p, d or f levels of Pu form a band edge, spin–orbit coupling mixes them, which can brighten a weak or forbidden transition, though not one that parity forbids, and can shrink the spread between polarisations. r²SCAN+rVV10 misplaces the f levels of Pu, so the transitions from or to them are unreliable.", "Spin–orbit coupling, which is left out, splits a partly filled f shell, and may change the gap and this spectrum markedly.", "The onsets share the error of HSE06's gap. We have no test on such magnets, and in our tests on four magnetic dioxides of actinides HSE06 missed the measured gap by 0.3 eV on average.", "The remaining notes are on the crystal's structure and ground state.", "A partly filled 5f shell has several states in r²SCAN, and a calculation can end in one that is up to 0.1 eV per atom above the lowest, with another gap and another ranking of the magnetic orders.", "r²SCAN puts the filled 5f levels of plutonium too high and the empty ones too low, so the real gap may be much wider than r²SCAN's, as it was by 1.5 to 2 eV in our tests of three dioxides.", "r²SCAN+rVV10 can choose the wrong magnetic order, or give one to a crystal that really has none."], "caution": "Some of these results are doubtful; see the notes after them.", "values": {"refractive_index_at_long_wavelengths": 2.79, "electronic_permittivity": 8.1, "refractive_index_at_589_nm": 1.62, "refractive_index_at_589_nm_by_polarisation": {"along b": 0.74, "at 54° from a": 2.15, "at 33° from c": 1.97}, "birefringence_at_long_wavelengths": 1.204, "birefringence_at_589_nm": 1.407, "abbe_number": null, "onset_of_direct_absorption_at_1_per_μm_eV": 0.69, "onset_above_band_gap_eV": 0.06, "onset_of_direct_absorption_at_10_per_μm_eV": 1.51, "direct_absorption_at_589_nm_per_μm": 26, "efficiency_of_an_ideal_solar_cell_0.5_μm_thick_by_direct_absorption_percent": 19.5}, "structure": {"cell": {"a": 14.366, "b": 3.59, "c": 9.028, "beta": 110.57}, "sites": [["Sc", "4i", 0.3465, 0, 0.6909], ["Pu", "2a", 0, 0, 0], ["Cl", "4i", 0.0293, 0, 0.3275], ["Cl", "4i", 0.2921, 0, 0.3745], ["Cl", "4i", 0.3439, 0, 0.97]], "relaxed_in": "r²SCAN+rVV10", "starting_structure": "a calculated one from the Alexandria database"}, "ground_state": {"method": "r²SCAN+rVV10", "program": "dft", "energy_above_hull_meV_per_atom": 58, "magnetic_order": "antiferromagnetic"}, "notes_on_the_results": {"notes": ["Every transition is moved up by 0.30 eV, which makes the least direct gap 0.65 eV, as in HSE06. The band gap in HSE06 is 0.63 eV, and without phonons nothing is absorbed between the two.", "The transition across r²SCAN+rVV10's least direct gap is weak: its Kane energy 2|p|²/m is 0.04 eV, as a mean over polarisations. No transition at that point up to 3.0 eV higher has a mean Kane energy of 1 eV.", "Some polarisation reaches 1 per μm at 0.65 eV, and at 1.01 eV all of them do, a spread of 0.36 eV. The first polarisation lies at 53° from a and the last at 24° from a, 77° apart.", "Up to 8 eV, the mean ε₂, smoothed by 0.1 eV, has peaks of 16 at 1.6 eV, 1.1 at 3.2 eV and 1.1 at 3.9 eV.", "Light of 589 nm lies above the direct gap, so the index there is the real part of a complex one, which we haven't tested and which can change fast with the wavelength. The mean index rises by 0.0415 from 656 to 486 nm, for an Abbe number of 15.0, which doesn't count, since the crystal absorbs at or near those wavelengths.", "The mean indices, the absorption, its onsets and the efficiency are from n and k averaged over the three principal polarisations, whose permittivities are the eigenvalues of the complex tensor. The electronic permittivity is the mean of those eigenvalues in the static limit, and so needn't be the mean index squared. At 589 nm the three polarisations have indices of 0.74, 1.97 and 2.16, and coefficients 4πk/λ of 45, 2.2 and 30 per μm. The onsets that are given for single polarisations are for linear ones, which needn't be these. Where the polarisations differ much, a real film or powder can be far from their mean, depending on its grains' size and orientation. For the first polarisation, ε₁ is negative, and a flat face would reflect 60% of the light, so the coefficient says how fast light dies away inside the crystal, and not how much of a beam is absorbed. Strong transitions at lower photon energies push at least one polarisation's ε₁ near or below zero there. Local fields and those transitions' lifetimes would move and weaken that resonance, so the values at this wavelength are only rough.", "Sunlight (AM1.5G) offers 61.3 mA/cm² above the band gap of 0.63 eV, of which a film 500 nm thick on a mirror, with no reflection at its front, absorbs 59.2. With only the radiative loss of a perfect absorber with that gap, a film's efficiency would be 19.5%.", "Where absorption is strong near so narrow a direct gap, a small error in that gap changes the index greatly, even at long wavelengths. So the index, the permittivity and any birefringence may be far off.", "The remaining notes are on the crystal's structure and ground state.", "The ground state's moments on plutonium are the spins alone, without the orbital moments that spin–orbit coupling brings. The real moments on plutonium, and their order, may be quite different, or they may vanish."]}, "run_times": {"this_property": ["HSE06 single point with band energies (18 atoms, 24 k-points, bands at 5 k-points, spin-polarised): 20 min on 16 vCPUs (AMD EPYC).", "HSE06 single point with band energies (18 atoms, 24 k-points, bands at 5 k-points, spin-polarised): 10 min on 32 vCPUs (Intel Xeon).", "PBEsol+U single point, 2 runs (18 atoms, 12 k-points, spin-polarised): 17 to 74 s each on 4 vCPUs.", "PBEsol+U search for the lowest filling of the orbitals (18 atoms, 12 k-points, spin-polarised, light settings): 42 s on 4 vCPUs (Intel Xeon).", "r²SCAN+rVV10 single point with independent-particle optics, 2 runs (18 atoms, 108 k-points, spin-polarised): 78 s (1 k-point for the optics, 67 empty bands) and 46 min (124 empty bands, k·p interpolation between the k-points) on 16 vCPUs (Intel Xeon).", "Together these used 24 vCPU-hours."]}}